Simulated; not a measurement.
{"formula": "Rb3LaO3", "space_group": "Imma", "property": "refractive index and optical absorption", "method": {"name": "r²SCAN by independent particles, moved to HSE06's gap, without excitons, local fields, phonons or spin–orbit coupling", "program": "dft", "known_error": "In our tests on 54 crystals with direct gaps over 1.2 eV, it missed the refractive index measured below the gap by 3% on average, while Abbe numbers were about a quarter too high, and absorption near the edge was often only half the measured."}, "notes": ["r²SCAN misplaces the f levels of La, so the transitions from or to them are unreliable.", "The onsets share the error of HSE06's gap. In our tests on 150 semiconductors to which it gave 1 to 4 eV, HSE06 missed the measured gap by 0.3 eV on average, and was up to about 1 eV too narrow in ionic ones.", "The remaining notes are on the crystal's structure and ground state.", "The gap in r²SCAN is typically 20 to 30% too narrow, by our tests."], "structure": {"cell": {"a": 7.31, "b": 7.872, "c": 11.687}, "sites": [["Rb", "4e", 0, 0.25, 0.2216], ["Rb", "8f", 0.2549, 0, 0], ["La", "4e", 0, 0.25, 0.7845], ["O", "4e", 0, 0.25, 0.9783], ["O", "8g", 0.25, 0.551, 0.25]], "relaxed_in": "r²SCAN", "starting_structure": "a calculated one from the Alexandria database"}, "values": {"refractive_index_at_long_wavelengths": 1.78, "electronic_permittivity": 3.17, "refractive_index_at_589_nm": 1.83, "refractive_index_at_589_nm_by_polarisation": {"along a": 1.84, "along b": 1.81, "along c": 1.84}, "birefringence_at_long_wavelengths": 0.035, "birefringence_at_589_nm": 0.036, "abbe_number": null, "onset_of_direct_absorption_at_1_per_μm_eV": 3.41, "onset_above_band_gap_eV": 0.91, "onset_of_direct_absorption_at_10_per_μm_eV": 4.28, "direct_absorption_at_589_nm_per_μm": 0, "efficiency_of_an_ideal_solar_cell_0.5_μm_thick_by_direct_absorption_percent": 3.6}, "ground_state": {"method": "r²SCAN", "program": "dft", "energy_above_hull_meV_per_atom": 29, "magnetic_order": "none"}, "notes_on_the_results": {"notes": ["Every transition is moved up by 0.89 eV, which makes the least direct gap 2.51 eV, as in HSE06. That is also its band gap.", "The transition across r²SCAN's least direct gap, at Γ, is forbidden or nearly so: its Kane energy 2|p|²/m is under 0.01 eV. The first transition at that point whose mean Kane energy is 1 eV or more lies 1.38 eV higher.", "Direct absorption that is under 1 per μm, but can still matter in a thick piece, begins at the least direct gap of 2.51 eV.", "Some polarisation reaches 1 per μm at 3.04 eV, and at 3.79 eV all of them do, a spread of 0.75 eV. By axis, it is first reached at 3.41 eV along a, 3.04 eV along b and 3.79 eV along c.", "Up to 10 eV, the mean ε₂, smoothed by 0.1 eV, has peaks of 2.1 at 4.7 eV and 2.9 at 7.5 eV.", "The mean index rises by 0.0467 from 656 to 486 nm, for an Abbe number of 17.8, which doesn't count, since the crystal absorbs at or near those wavelengths.", "Sunlight (AM1.5G) offers 6.1 mA/cm² above the band gap of 2.51 eV, of which a film 500 nm thick on a mirror, with no reflection at its front, absorbs 1.8. With only the radiative loss of a perfect absorber with that gap, a film's efficiency would be 3.6%."]}, "run_times": {"this_property": ["HSE06 single point with band energies (14 atoms, 32 k-points, bands at 4 k-points): 28 s on 16 vCPUs (Intel Xeon).", "r²SCAN single point with independent-particle optics (14 atoms, 48 k-points, 142 bands, k·p interpolation between the k-points): 61 s on 4 vCPUs (Intel Xeon).", "r²SCAN single point with independent-particle optics (14 atoms, 48 k-points, 1 k-point for the optics, 49 empty bands): 12 s on 4 vCPUs (AMD EPYC).", "Together these used 12 vCPU-minutes."]}}